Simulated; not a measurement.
{"formula": "K2NaRuF6", "space_group": "P2_1/c", "property": "refractive index and optical absorption", "method": {"name": "r²SCAN by independent particles, moved to HSE06's gap, without excitons, local fields, phonons or spin–orbit coupling", "program": "dft", "known_error": "We have no test on magnets, and in our tests on 54 other crystals with direct gaps over 1.2 eV, it missed the refractive index measured below the gap by 3% on average."}, "notes": ["The onsets share the error of HSE06's gap. In our one test on a magnet of a 4d or 5d metal HSE06's gap was about 2 eV wider than the measured one, and in 44 magnetic insulators of 3d metals it missed by 0.7 eV on average.", "The remaining notes are on the crystal's structure and ground state.", "r²SCAN can choose the wrong magnetic order, or give one to a crystal that really has none."], "caution": "Some of these results are doubtful; see the notes after them.", "structure": {"cell": {"a": 5.848, "b": 5.846, "c": 10.353, "beta": 124.48}, "sites": [["K", "4e", 0.2498, 0.0116, 0.75], ["Na", "2a", 0, 0, 0], ["Ru", "2d", 0.5, 0, 0.5], ["F", "4e", 0.242, 0.0016, 0.2608], ["F", "4e", 0.2346, 0.6964, 0.0096], ["F", "4e", 0.3135, 0.2248, 0.0096]], "relaxed_in": "r²SCAN", "starting_structure": "a calculated one from the Open Quantum Materials Database"}, "values": {"refractive_index_at_long_wavelengths": 1.5, "electronic_permittivity": 2.24, "refractive_index_at_589_nm": 1.51, "refractive_index_at_589_nm_by_polarisation": {"nearly perpendicular to the ab plane": 1.5, "at 21° from b": 1.51, "at 22° from a": 1.51}, "birefringence_at_long_wavelengths": 0.015, "birefringence_at_589_nm": 0.016, "abbe_number": null, "onset_of_direct_absorption_at_1_per_μm_eV": 4.12, "onset_above_band_gap_eV": 1.4, "onset_of_direct_absorption_at_10_per_μm_eV": 7.4, "direct_absorption_at_589_nm_per_μm": 0, "efficiency_of_an_ideal_solar_cell_0.5_μm_thick_by_direct_absorption_percent": 0.3}, "ground_state": {"method": "r²SCAN", "program": "dft", "energy_above_hull_meV_per_atom": 0, "magnetic_order": "antiferromagnetic", "kind_of_order_is_decided_in_this_method": false}, "notes_on_the_results": {"notes": ["Every transition is moved up by 1.86 eV, which makes the least direct gap 2.72 eV, as in HSE06. That is also its band gap.", "The transition across r²SCAN's least direct gap is forbidden or nearly so: its Kane energy 2|p|²/m is under 0.01 eV. No transition at that point up to 3.0 eV higher has a mean Kane energy of 1 eV.", "Direct absorption that is under 1 per μm, but can still matter in a thick piece, begins at the least direct gap of 2.72 eV.", "Some polarisation reaches 1 per μm at 4.11 eV, but from 6.09 to 7.07 eV none does, and only at 8.60 eV do they all. The first polarisation lies at 3° from b and the last nearly perpendicular to the ab plane, 89° apart. In between, the strongest absorption falls back to 0.00 per μm, at 5.33 eV.", "Up to 10 eV, the mean ε₂, smoothed by 0.1 eV, has peaks of 1.4 at 7.5 eV and 1.9 at 9.1 eV.", "The mean index rises by 0.0079 from 656 to 486 nm, for an Abbe number of 64.1, which doesn't count, since the crystal absorbs at or near those wavelengths.", "Sunlight (AM1.5G) offers 3.8 mA/cm² above the band gap of 2.72 eV, of which a film 500 nm thick on a mirror, with no reflection at its front, absorbs 0.1. With only the radiative loss of a perfect absorber with that gap, a film's efficiency would be 0.3%. That is as uncertain as the absorption near the edge.", "The shift exceeds the gap that it corrects, so the strength of the absorption near the edge is uncertain. Where that absorption is strong, the index is uncertain too, even at long wavelengths. In a magnet one shift for all transitions is crude, and those within an ion's own shell, which colour many such crystals, are missing.", "A weaker band lies below the main absorption, and the onset at 1 per μm may be either's.", "The remaining notes are on the crystal's structure and ground state.", "The magnetic order is undecided, since the lowest states are too close to rank with confidence.", "The gap depends on the order: in r²SCAN and on the same k-points, another state, with a net moment of 1.0 μB per formula unit, has a gap that is 0.06 eV narrower.", "Without a U, the gap in r²SCAN of a compound with moments on an open d shell can be several times too narrow.", "The ground state leaves out spin–orbit coupling, which is strong on Ru, and can change or remove the moments, and with them the order and any gap."]}, "run_times": {"this_property": ["HSE06 single point with band energies (40 atoms, 18 k-points, bands at 6 k-points, spin-polarised): 1.8 min on 32 vCPUs (Intel Xeon).", "r²SCAN single point with independent-particle optics (40 atoms, 75 k-points, 313 bands, k·p interpolation between the k-points, spin-polarised): 4.4 min on 16 vCPUs (Intel Xeon).", "r²SCAN single point with independent-particle optics (40 atoms, 75 k-points, 1 k-point for the optics, 72 empty bands, spin-polarised): 1.8 min on 16 vCPUs (Intel Xeon).", "Together these used 2.6 vCPU-hours."]}}